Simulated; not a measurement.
{"material": "amorphous SiO₂/largely crystalline HfO₂ with an oxide layer of 75% C and 25% Ag", "family": "dipole layers between amorphous silica and largely crystalline hafnia", "design": {"dopant": "C", "codopant": "Ag", "share": 25}, "added_cations_1e14_per_cm2": {"Ag": 1.81, "C": 5.44}, "method": "Learned potentials made this structure. NEP89 quenched the two films, and PET-MAD relaxed them, and then, with every mass set to 25 u, melted the middle of the stack at 5000 K, held it at 3200 K for 4.5 ps, cooled it to 1400 K in 9 ps and then to 100 K, and relaxed it. r²SCAN at 500 eV (PAW, Γ point, dipole correction) then relaxed it for up to 12 steps, towards 0.12 eV/Å. Atoms tagged 0 stayed where the potentials put them, and those tagged 2 moved as one body. The undoped stacks' and crystalline oxides' values were calculated beforehand in the DFT code, with the same PAW files. A threshold shift is the vacuum step of a blank, which is the same stack with a layer of HfO₂, less this stack's. In trials with C alone, no chain of bonds joined the silica to the hafnia in 12 of 16 cells. The shift of such a cell is that of two separate faces with the oxide between them, and not of a bonded gate stack. About half of the carbon was free CO₂.", "check_against_measurements": "This method missed its check: for six elements, differences between mean shifts were 0.32 V off, where 0.25 was allowed and predicting no change gives 0.44. That supports a large change's direction, and not its size. The other quantities are unchecked. No measured shift was compared for Ag. No measured shift was compared for C.", "limits": "There is no silicon channel, gate metal or fixed charge, and the layer was put at the interface by hand. The potentials have no explicit long-range electrostatics. PET-MAD's energies favour large dipoles more than r²SCAN's do, so it probably exaggerates differences between layers. The slab's free faces can set its gap. The melt's height is fixed by an assumed volume for each oxide, which the added thickness mostly repeats.", "note": "This is one small glass. Its step scatters from glass to glass by 0.6 to 1.2 V, depending on the layer, so only the mean of many is a prediction. A state's shares are as the DFT code divides it among the atoms, and another division would give other shares.", "zero_of_the_shifts": "The blank only adds HfO₂ to HfO₂, which should shift nothing, yet its vacuum step lies 0.26 ± 0.05 V from that of the stack with no layer, for an unknown cause. So the zero of these shifts is unsure by about that much, and those from the blank were mostly more negative than the measured ones.", "threshold_shift_of_all_cells_V": {"mean": -0.97, "standard_error": 0.121, "cells": 117, "mean_from_the_stack_with_no_layer": -0.696}, "r2SCAN": {"vacuum_step_hafnia_less_silica_eV": -2.054, "slab_gap_eV": 2.744, "highest_filled_state_shares": {"Si": 0.01, "O": 0.52, "Hf": 0.0, "C": 0.0, "Ag": 0.46}, "lowest_empty_state_shares": {"Si": 0.01, "O": 0.49, "Hf": 0.16, "C": 0.1, "Ag": 0.24}, "threshold_shift_V": 0.121, "largest_force_left_eV_per_angstrom": 0.71, "dopants": {"Ag": {"effective_coordination_number": 2.19, "oxygen_bond_angstrom": 2.197, "share_of_its_oxygens_on_Si": 0.5, "share_of_its_oxygens_on_Hf": 0.25}, "C": {"effective_coordination_number": 1.99, "oxygen_bond_angstrom": 1.162, "share_of_its_oxygens_on_Si": 0.0, "share_of_its_oxygens_on_Hf": 0.33}}, "Si_O_Si_bridges": 48, "oxygens_on_one_Si": 1, "O_O_bonds": 0}, "structure_from_the_learned_potentials": {"cell_angstrom": [10.5, 10.5, 30.0], "elements": "Si O O O O Si Si O O O Si O Si O O Si Si O Si Si O O O O O O O Si O O Si O O O O O O O Si O Si Si O O Si O Si O O O O Si O O O O Si O O O Si O O Si O O Si O O Si Si Si O Hf Hf O O O O O O O O Hf O Hf O O O O O Hf O Hf O Hf O O O O O Hf Hf O O Hf Hf O O O O O Hf Hf O O O O Hf Hf O O O O Hf Hf O O O O Hf Hf O O Hf Hf O Hf Hf O O O Hf O O C O O C C O O O Ag C O O C O O O O C Ag O", "tags": "000001011011011100101010101100101100001101100101011011011110000110100100221222121111112221212121122121112212111222111122122112111222222112212211111111111111111111111", "positions_angstrom": [[2.89, 8.423, 5.864], [7.888, 6.806, 6.212], [8.286, 2.009, 7.19], [9.665, 8.575, 5.716], [4.387, 8.602, 5.288], [9.188, 1.82, 12.432], [6.776, 9.222, 8.745], [4.135, 3.369, 9.86], [0.161, 4.897, 12.669], [8.072, 8.752, 7.881], [0.112, 9.763, 12.852], [0.309, 5.914, 10.247], [1.938, 3.24, 6.931], [7.295, 0.0, 9.607], [8.628, 4.657, 10.895], [9.214, 5.858, 9.961], [1.843, 8.073, 8.405], [3.144, 2.26, 6.451], [8.312, 7.526, 12.184], [1.388, 6.0, 6.406], [6.172, 2.122, 10.604], [4.971, 0.527, 5.699], [0.424, 9.367, 14.53], [1.742, 9.541, 5.507], [9.963, 2.283, 11.08], [8.966, 5.626, 8.4], [8.568, 7.213, 10.592], [9.057, 4.692, 12.474], [0.643, 9.047, 7.864], [0.4, 2.81, 6.627], [0.335, 1.154, 10.259], [2.182, 4.626, 6.168], [4.115, 8.128, 11.768], [8.708, 3.246, 13.15], [7.006, 9.18, 5.454], [5.868, 2.868, 6.143], [1.496, 6.551, 7.937], [10.315, 5.756, 6.108], [2.494, 8.087, 11.536], [6.027, 8.259, 9.84], [8.16, 8.385, 6.287], [6.764, 0.692, 10.986], [7.862, 0.941, 12.118], [10.125, 0.452, 6.236], [8.85, 5.644, 6.777], [1.923, 1.648, 10.288], [0.329, 9.528, 6.326], [2.171, 8.243, 9.956], [4.987, 1.571, 8.202], [10.108, 0.837, 13.323], [2.084, 6.6, 12.048], [9.874, 1.693, 7.208], [0.079, 10.292, 11.077], [5.609, 10.223, 11.584], [2.157, 7.042, 5.428], [6.746, 7.983, 12.359], [5.605, 8.613, 11.376], [2.104, 4.154, 11.107], [8.406, 6.098, 13.036], [5.635, 9.435, 7.618], [4.702, 1.822, 6.61], [6.578, 3.609, 8.504], [3.113, 8.473, 7.481], [1.177, 5.386, 11.509], [9.363, 8.636, 12.673], [1.97, 3.516, 8.516], [2.54, 3.12, 9.961], [10.328, 1.296, 8.693], [8.047, 4.34, 6.313], [5.473, 2.695, 9.287], [7.188, 3.207, 7.035], [5.518, 9.542, 6.005], [3.513, 2.1, 22.884], [0.012, 0.629, 24.277], [1.787, 7.458, 19.381], [7.008, 2.099, 22.888], [5.257, 4.586, 24.654], [5.263, 7.028, 24.704], [1.726, 8.722, 20.977], [5.264, 9.836, 24.65], [0.714, 5.807, 15.574], [0.011, 6.327, 19.029], [8.795, 8.728, 20.992], [3.511, 10.135, 20.539], [6.985, 3.507, 19.062], [0.012, 4.89, 20.555], [0.009, 4.627, 22.697], [0.007, 7.35, 22.891], [0.017, 9.878, 22.693], [10.493, 8.815, 18.93], [1.765, 9.833, 24.648], [5.264, 7.467, 19.444], [3.51, 4.628, 22.698], [3.516, 4.883, 20.549], [0.01, 2.102, 22.89], [7.012, 4.88, 20.544], [8.752, 6.008, 20.812], [3.51, 7.348, 22.894], [8.758, 4.587, 24.652], [8.748, 3.473, 21.002], [7.014, 7.346, 22.885], [1.755, 2.224, 19.401], [8.75, 7.467, 19.4], [1.774, 6.006, 20.805], [1.764, 1.775, 24.7], [3.513, 0.629, 24.275], [5.263, 2.212, 19.472], [8.756, 7.031, 24.712], [6.977, 1.06, 19.005], [5.263, 0.75, 20.862], [8.78, 0.756, 20.772], [3.516, 9.873, 22.693], [7.011, 5.88, 24.281], [8.759, 3.217, 23.179], [5.261, 3.484, 21.038], [3.534, 8.756, 19.07], [5.266, 6.008, 20.843], [0.015, 3.507, 19.095], [7.009, 0.631, 24.279], [8.76, 8.466, 23.176], [5.265, 8.728, 21.025], [1.758, 4.583, 24.652], [8.764, 9.84, 24.644], [3.921, 3.196, 16.051], [8.765, 2.232, 19.373], [1.76, 8.464, 23.176], [3.536, 6.304, 19.01], [3.657, 6.771, 14.827], [3.54, 1.06, 19.01], [5.258, 1.78, 24.707], [5.259, 3.219, 23.179], [5.263, 8.465, 23.178], [1.754, 7.025, 24.706], [7.011, 9.876, 22.696], [0.006, 5.879, 24.282], [7.017, 10.141, 20.54], [1.77, 3.476, 21.013], [1.761, 3.217, 23.177], [3.507, 5.878, 24.284], [5.378, 5.363, 14.172], [8.758, 1.779, 24.706], [7.011, 4.624, 22.697], [0.013, 10.128, 20.499], [7.0, 6.308, 19.001], [8.733, 2.356, 16.95], [1.224, 6.582, 16.248], [8.722, 7.279, 16.903], [3.53, 3.506, 19.07], [2.93, 2.829, 16.507], [8.346, 6.274, 16.44], [7.528, 10.095, 16.152], [6.795, 2.566, 15.699], [7.003, 8.762, 19.069], [2.545, 9.245, 14.736], [7.762, 2.467, 16.307], [1.724, 9.166, 12.455], [1.916, 2.45, 16.944], [6.691, 9.3, 16.21], [7.98, 5.285, 15.991], [1.748, 0.752, 20.793], [5.854, 8.492, 16.258], [0.024, 1.037, 18.925], [4.521, 6.069, 14.483], [0.051, 9.868, 16.617], [1.734, 7.367, 16.948]]}, "structure_after_r2SCAN": {"cell_angstrom": [10.5, 10.5, 30.0], "elements": "Si O O O O Si Si O O O Si O Si O O Si Si O Si Si O O O O O O O Si O O Si O O O O O O O Si O Si Si O O Si O Si O O O O Si O O O O Si O O O Si O O Si O O Si O O Si Si Si O Hf Hf O O O O O O O O Hf O Hf O O O O O Hf O Hf O Hf O O O O O Hf Hf O O Hf Hf O O O O O Hf Hf O O O O Hf Hf O O O O Hf Hf O O O O Hf Hf O O Hf Hf O Hf Hf O O O Hf O O C O O C C O O O Ag C O O C O O O O C Ag O", "tags": "000001011011011100101010101100101100001101100101011011011110000110100100221222121111112221212121122121112212111222111122122112111222222112212211111111111111111111111", "positions_angstrom": [[2.89, 8.423, 5.864], [7.888, 6.806, 6.212], [8.286, 2.009, 7.19], [9.665, 8.575, 5.716], [4.387, 8.602, 5.288], [9.239, 1.818, 12.408], [6.776, 9.222, 8.745], [4.152, 3.373, 9.855], [0.2, 4.89, 12.637], [8.072, 8.752, 7.881], [0.184, 9.741, 12.729], [0.322, 5.924, 10.231], [1.938, 3.24, 6.931], [7.301, 0.001, 9.607], [8.667, 4.632, 10.879], [9.227, 5.848, 9.948], [1.843, 8.073, 8.405], [3.144, 2.26, 6.451], [8.342, 7.522, 12.152], [1.388, 6.0, 6.406], [6.166, 2.105, 10.605], [4.971, 0.527, 5.699], [0.476, 9.285, 14.363], [1.742, 9.541, 5.507], [10.016, 2.289, 11.064], [8.966, 5.626, 8.4], [8.546, 7.185, 10.564], [9.095, 4.68, 12.451], [0.643, 9.047, 7.864], [0.4, 2.81, 6.627], [0.374, 1.165, 10.226], [2.182, 4.626, 6.168], [4.168, 8.089, 11.769], [8.758, 3.237, 13.137], [7.006, 9.18, 5.454], [5.868, 2.868, 6.143], [1.496, 6.551, 7.937], [10.315, 5.756, 6.108], [2.553, 8.084, 11.511], [6.058, 8.252, 9.848], [8.16, 8.385, 6.287], [6.786, 0.689, 10.988], [7.903, 0.956, 12.1], [10.125, 0.452, 6.236], [8.85, 5.644, 6.777], [1.961, 1.645, 10.276], [0.329, 9.528, 6.326], [2.22, 8.226, 9.939], [4.987, 1.571, 8.202], [10.191, 0.824, 13.256], [2.11, 6.604, 12.02], [9.874, 1.693, 7.208], [0.109, 10.287, 11.004], [5.66, 10.204, 11.615], [2.157, 7.042, 5.428], [6.782, 7.974, 12.38], [5.648, 8.594, 11.384], [2.131, 4.155, 11.098], [8.437, 6.086, 13.003], [5.635, 9.435, 7.618], [4.702, 1.822, 6.61], [6.578, 3.609, 8.504], [3.113, 8.473, 7.481], [1.204, 5.394, 11.473], [9.413, 8.63, 12.56], [1.97, 3.516, 8.516], [2.562, 3.124, 9.948], [10.328, 1.296, 8.693], [8.047, 4.34, 6.313], [5.482, 2.691, 9.284], [7.188, 3.207, 7.035], [5.518, 9.542, 6.005], [2.667, 1.999, 21.862], [-0.834, 0.529, 23.256], [0.927, 7.337, 18.405], [6.162, 1.999, 21.867], [4.411, 4.486, 23.632], [4.417, 6.928, 23.683], [0.924, 8.632, 19.99], [4.418, 9.736, 23.628], [-0.364, 5.192, 15.273], [-0.849, 6.155, 18.021], [7.914, 8.63, 19.997], [2.66, 10.022, 19.504], [6.146, 3.384, 18.047], [-0.84, 4.758, 19.536], [-0.837, 4.527, 21.675], [-0.839, 7.25, 21.87], [-0.828, 9.778, 21.671], [9.659, 8.616, 18.072], [0.919, 9.733, 23.626], [4.414, 7.334, 18.436], [2.664, 4.528, 21.677], [2.669, 4.764, 19.53], [-0.836, 2.002, 21.869], [6.166, 4.765, 19.524], [7.902, 5.9, 19.814], [2.664, 7.248, 21.873], [7.912, 4.486, 23.631], [7.896, 3.368, 19.982], [6.169, 7.246, 21.864], [0.928, 2.121, 18.351], [7.916, 7.35, 18.403], [0.917, 5.892, 19.809], [0.918, 1.675, 23.679], [2.667, 0.529, 23.254], [4.412, 2.09, 18.436], [7.91, 6.931, 23.69], [6.124, 0.927, 17.972], [4.411, 0.645, 19.828], [7.933, 0.656, 19.749], [2.67, 9.773, 21.672], [6.165, 5.78, 23.259], [7.913, 3.116, 22.158], [4.414, 3.374, 20.005], [2.672, 8.635, 18.035], [4.428, 5.899, 19.842], [-0.842, 3.354, 18.092], [6.163, 0.531, 23.258], [7.914, 8.366, 22.155], [4.413, 8.625, 19.993], [0.912, 4.483, 23.631], [7.918, 9.739, 23.623], [2.706, 3.04, 14.553], [7.9, 2.121, 18.349], [0.914, 8.364, 22.155], [2.696, 6.18, 18.033], [3.449, 6.195, 14.561], [2.697, 0.932, 17.965], [4.412, 1.68, 23.685], [4.414, 3.119, 22.157], [4.417, 8.364, 22.156], [0.908, 6.925, 23.685], [6.165, 9.776, 21.674], [-0.84, 5.779, 23.261], [6.169, 10.026, 19.512], [0.933, 3.365, 19.979], [0.915, 3.117, 22.155], [2.662, 5.778, 23.262], [4.878, 4.982, 13.17], [7.912, 1.679, 23.684], [6.166, 4.524, 21.676], [-0.832, 10.009, 19.521], [6.147, 6.178, 17.994], [7.819, 2.226, 15.941], [0.225, 6.088, 15.684], [7.798, 7.094, 15.898], [2.684, 3.39, 18.043], [1.816, 2.764, 15.235], [7.356, 6.06, 15.58], [6.733, 9.946, 15.188], [5.778, 2.295, 14.844], [6.168, 8.638, 18.056], [2.505, 9.068, 14.871], [6.792, 2.271, 15.382], [1.802, 9.203, 12.37], [0.912, 2.476, 15.926], [5.757, 9.354, 15.331], [6.913, 5.041, 15.298], [0.9, 0.656, 19.743], [4.759, 8.75, 15.452], [-0.837, 0.884, 17.884], [4.158, 5.594, 13.847], [-0.324, 10.334, 15.969], [0.862, 7.002, 16.074]]}, "run_times": ["melt and quench of 2 cells with the learned potential PET-MAD, 64 runs (165 atoms): 2,186 to 5,695 s each on 4 vCPUs (AMD EPYC, Intel Xeon).", "r²SCAN relaxation, 126 runs (165 atoms): 220 to 1,682 s each on 16 vCPUs (AMD EPYC, Intel Xeon).", "HSE06 single point, 4 runs (165 atoms): 579 to 944 s each on 16 vCPUs (AMD EPYC, Intel Xeon)."]}